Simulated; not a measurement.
{"formula": "InAlSb2", "space_group": "P-4m2", "property": "lattice thermal conductivity", "of": {"temperature_K": 600}, "method": {"name": "the phonons' Boltzmann equation with three-phonon, four-phonon and isotope scattering, and wave-like tunnelling between branches, on forces from r²SCAN+rVV10", "program": "The DFT code, phono3py 4.13 and FourPhonon 1.3, with our own scripts for the force constants", "known_error": "In our test of r²SCAN near 300 K on 44 crystals that are bonded in three dimensions, it lay typically 13% above single crystals' measured values and 50% above polycrystals', and one in ten was off by a factor of 2."}, "notes": ["In and Al are ordered here on sites with like surroundings, over which a real sample may mix them at random. The conductivity is the ordered model's. Scattering by disorder is left out, so the disordered alloy's may be several times lower, above all where it mixes unlike masses.", "The conductivity is a mean over directions, for the perfect lattice as it is at 0 K, whether or not that survives to this temperature.", "The force constants were fitted to the forces in 128 randomly displaced supercells, with Born charges found by perturbation theory with r²SCAN.", "The strongest bonds set the cubic forces' share, which says little of a loosely held atom.", "The carriers' medians are weighted by the heat that each mode carries, and that of the free path needn't be the product of the other two. These medians follow whichever modes still carry the heat, so more scattering can raise them.", "Branches are counted from the lowest at each wavevector.", "The phonons' mesh has 3,757 wavevectors, and a listed mode's share of the heat is that of all its equivalent wavevectors together. The modes nearest Γ also stand for the longer waves that the mesh misses, so their shares, and those of the lowest frequencies, depend on the mesh. The four-phonon rates are sampled at random, so the lifetime and share of a mode that is scattered mostly that way can be far off.", "Tunnelling between branches is in the conductivity, and is left out of the shares of the heat and of the medians. Tunnelling isn't calculated again for any figure in grains, with one isotope or without four-phonon scattering.", "The grains' walls are taken to scatter every phonon.", "Wavevectors q are in the reciprocal axes of the conventional cell.", "The values leave out spin–orbit coupling.", "The remaining notes are on the crystal's structure and ground state.", "Without spin–orbit coupling, a narrow gap in r²SCAN+rVV10 of a compound of Sb, Te, Hg or Tl can be too wide as well as too narrow.", "With spin–orbit coupling a gap in r²SCAN+rVV10 is usually too narrow, so it needn't be nearer the real one than the gap without."], "values": {"conductivity_W_per_m_K": 6.8, "conductivity_by_axis_W_per_m_K": {"a": 7.3, "b": 7.3, "c": 5.8}, "isotopically_pure_conductivity_W_per_m_K": 6.8, "conductivity_in_100_nm_grains_W_per_m_K": 3.5, "lattice_thermal_diffusivity_mm2_per_s": 5.3, "isochoric_heat_capacity_MJ_per_m3_K": 1.28, "heat_carriers": {"median_free_path_nm": 110, "median_speed_km_per_s": 2.1, "median_lifetime_ps": 50, "percent_of_heat_capacity_that_carries_half_the_heat": 1.0}, "frequency_below_which_heat_is_carried_cm-1": {"50%": 34, "90%": 78}, "percent_of_heat_by_frequency_cm-1": {"0 to 20": 21, "20 to 40": 39, "40 to 60": 19, "60 to 80": 11, "80 to 100": 4, "100 to 120": 2, "over 120": 3}, "percent_of_heat_by_branch": {"1": 28, "2": 30, "3": 23, "4": 9, "5": 9, "6": 1, "7 to 12": 1}, "modes_that_carry_the_most_heat": [{"branch": 3, "at": "q = (1/17, 0, 0)", "equivalent_wavevectors": 4, "frequency_cm-1": 19, "speed_km_per_s": 4.2, "lifetime_ps": 270, "percent_of_heat": 4.6}, {"branch": 3, "at": "q = (1/17, 0, 1/13)", "equivalent_wavevectors": 8, "frequency_cm-1": 26, "speed_km_per_s": 4.3, "lifetime_ps": 100, "percent_of_heat": 3.2}, {"branch": 3, "at": "q = (1/17, 1/17, 0)", "equivalent_wavevectors": 4, "frequency_cm-1": 24, "speed_km_per_s": 3.8, "lifetime_ps": 160, "percent_of_heat": 1.9}, {"branch": 2, "at": "q = (2/17, 1/17, 1/13)", "equivalent_wavevectors": 16, "frequency_cm-1": 23, "speed_km_per_s": 2.2, "lifetime_ps": 140, "percent_of_heat": 1.7}, {"branch": 1, "at": "q = (2/17, 1/17, 1/13)", "equivalent_wavevectors": 16, "frequency_cm-1": 22, "speed_km_per_s": 2.3, "lifetime_ps": 130, "percent_of_heat": 1.7}, {"branch": 2, "at": "q = (1/17, 0, 1/13)", "equivalent_wavevectors": 8, "frequency_cm-1": 13, "speed_km_per_s": 2.1, "lifetime_ps": 230, "percent_of_heat": 1.6}, {"branch": 1, "at": "q = (1/17, 0, 1/13)", "equivalent_wavevectors": 8, "frequency_cm-1": 11, "speed_km_per_s": 1.9, "lifetime_ps": 270, "percent_of_heat": 1.6}, {"branch": 1, "at": "q = (1/17, 1/17, 1/13)", "equivalent_wavevectors": 8, "frequency_cm-1": 14, "speed_km_per_s": 2.1, "lifetime_ps": 230, "percent_of_heat": 1.5}], "heat_capacity_weighted_anharmonic_linewidth_percent_of_frequency": 1.5, "cubic_forces_at_classical_thermal_displacements_percent_of_harmonic": 25, "four_phonon_percent_of_heat_carrying_phonons_scattering": 27, "tunnelling_percent_of_conductivity": 1}, "structure": {"cell": {"a": 4.476, "c": 6.34}, "sites": [["In", "1a", 0, 0, 0], ["Al", "1c", 0.5, 0.5, 0.5], ["Sb", "2g", 0, 0.5, 0.2669]], "relaxed_in": "r²SCAN+rVV10", "starting_structure": "a calculated one from the Materials Project"}, "ground_state": {"method": "r²SCAN+rVV10", "program": "dft", "energy_above_hull_meV_per_atom": 8, "magnetic_order": "none"}, "notes_on_the_results": {"notes": ["The conductivity would be 48% higher without four-phonon scattering, and 1% lower in the relaxation-time approximation.", "Our own correction for the longest sound waves, which phono3py's mesh samples poorly, gives 10% of the conductivity.", "A separate calculation of its harmonic spectrum, by frozen waves, found no imaginary mode at its own wavevectors.", "The remaining notes are on the crystal's structure and ground state.", "The crystal lies 8 meV per atom above another structure of this formula, one from Alexandria in space group I-42d."]}, "run_times": {"this_property": ["Drawing of randomly displaced supercells: 1 s on 4 vCPUs (AMD EPYC).", "r²SCAN+rVV10 single point, 82 runs: from 5 s (20 atoms, 16 k-points) to 26 s (32 atoms, 3×3×3 k-mesh) on 16 vCPUs (AMD EPYC), summing to 13 min.", "r²SCAN+rVV10 single point, 50 runs: from 9 s (16 atoms, 2×2×2 k-mesh) to 24 s (20 atoms, 12 k-points) on 4 vCPUs, summing to 15 min.", "r²SCAN DFPT permittivity and Born charges with their ground state (4 atoms, 245 k-points, 245-point k-mesh for the density and further k-points of its own for the field's response): 38 s on 4 vCPUs (Intel Xeon).", "phono3py and FourPhonon, phonon Boltzmann transport with three-phonon scattering and randomly sampled four-phonon processes, after a fit of force constants to given forces (4 atoms, 3,757 three-phonon q-points): 3.0 min on 16 vCPUs (AMD EPYC).", "Together these used 5.2 vCPU-hours."]}}